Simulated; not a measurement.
{"formula": "KN5", "space_group": "Pnma", "property": "lattice thermal conductivity", "of": {"temperature_K": 600}, "method": {"name": "the phonons' Boltzmann equation with three-phonon, four-phonon and isotope scattering, and wave-like tunnelling between branches, on forces from r²SCAN", "program": "The DFT code, phono3py 4.13 and FourPhonon 1.3, with our own scripts for the force constants", "known_error": "In our tests near 300 K, some in PBEsol, crystals that were too anharmonic for this method or had imaginary modes came out at 0.3 to 4 times the measured value."}, "notes": ["An element's sites are numbered in the order in which the structure lists them.", "Wavevectors q are in the reciprocal axes of the conventional cell.", "The remaining notes are on the crystal's structure and ground state.", "One of its competing phases is an azide, and r²SCAN makes azides too stable beside N₂. So an azide can seem stable though the real one would release energy by giving off N₂.", "The gap in r²SCAN is typically 20 to 30% too narrow, by our tests."], "caution": "Some of these results are doubtful; see the notes after them.", "values": {"conductivity_W_per_m_K": null}, "structure": {"cell": {"a": 7.902, "b": 6.351, "c": 7.333}, "sites": [["K", "4c", 0.0684, 0.25, 0.1545], ["N", "4c", 0.2254, 0.25, 0.5251], ["N", "8d", 0.0935, 0.1462, 0.7622], ["N", "8d", 0.1752, 0.0818, 0.6162]], "relaxed_in": "r²SCAN", "starting_structure": "a measured one from the Crystallography Open Database"}, "ground_state": {"method": "r²SCAN", "program": "dft", "energy_above_hull_meV_per_atom": 125, "magnetic_order": "none"}, "notes_on_the_results": {"notes": ["The conductivity isn't settled, since the calculation gives its phonons a mean width of 79.0% of their frequencies, counting none as over 100%, which is too wide for the method, whose limit is 8%. That width may be the method's error, since the crystal has stiff bonds, with phonons up to 1256 cm⁻¹, and where such bonds swing, as in a molecular ion, this method can overstate four-phonon scattering. Without four-phonon scattering, whose calculated rates are unsure once they are so high, the mean width would be 6.2%. The fitted force constants give no imaginary phonon.", "The solution itself came to 3.90 W/(m K), as a mean over directions. That and the figures below may be far off, and count as no values. In our tests, crystals that were too anharmonic mostly came out at 0.4 to 0.9 times their measured conductivities, but CuI at 4 times. The force constants were fitted to the forces in 58 randomly displaced supercells, with Born charges found by perturbation theory with r²SCAN.", "By direction, the solution came to 1.61 W/(m K) along a, 5.68 along b and 4.42 along c.", "The heat capacity is 2.15 MJ/(m³ K). In displacements as large as classical thermal motion's, the cubic forces are 13% of the harmonic ones. The strongest bonds set that figure, which says little of a loosely held atom. Over all the modes, most of which carry little heat, the phonons' widths are on average 79.0% of their frequencies, and would be 6.2% without four-phonon scattering. Four-phonon collisions make 88% of the scattering of those that carry the heat.", "Half of the heat is carried by phonons below 34 cm⁻¹, and nine tenths below 127, in a spectrum that reaches 1256 and whose widest gap runs from 193 to 776. Half is carried by free paths of over 0.36 nm, in modes that hold 0.30% of the heat capacity. Half is carried by phonons that are faster than 2.0 km/s, and half by those that live longer than 0.18 ps. These medians follow whichever modes still carry the heat, so more scattering can raise them. Those figures are of the mean over directions. In the worst one, half of the heat is carried by modes that hold 0.11% of the heat capacity, and the carriers' velocities have a median component that way of 1.7 km/s, and their lifetimes a median of 0.22 ps. In the best, those are 0.34%, 1.6 km/s and 0.07 ps.", "By frequency, in steps of 20 cm⁻¹ from zero, the shares of the heat are 23, 45, 14, 5, 2, 1, 1, 3 and 5%, with 1% above 180. By branch, counted from the lowest at each wavevector, the first 6 carry 34, 22, 22, 3, 2 and 1%, and the other 66 together 16%.", "These are the 8 modes with the largest shares of the heat on this mesh of 245 wavevectors, each with its number of equivalent wavevectors, its frequency, speed and lifetime, and their joint share: branch 1 at q = (1/5, 0, 0), ×2, 17 cm⁻¹, 2.0 km/s, 1.5 ps, 8.6%; branch 3 at q = (0, 1/7, 0), ×2, 35 cm⁻¹, 4.4 km/s, 0.29 ps, 6.6%; branch 3 at q = (1/5, 0, 1/7), ×4, 39 cm⁻¹, 3.6 km/s, 0.22 ps, 6.0%; branch 2 at q = (0, 0, 1/7), ×2, 14 cm⁻¹, 2.1 km/s, 1.2 ps, 5.2%; branch 2 at q = (0, 1/7, 1/7), ×4, 26 cm⁻¹, 2.9 km/s, 0.28 ps, 4.7%; branch 1 at q = (0, 0, 1/7), ×2, 11 cm⁻¹, 1.7 km/s, 1.4 ps, 3.7%; branch 1 at q = (1/5, 1/7, 0), ×4, 21 cm⁻¹, 1.9 km/s, 0.50 ps, 3.7%; branch 3 at q = (0, 0, 1/7), ×2, 26 cm⁻¹, 4.0 km/s, 0.19 ps, 2.9%. The modes nearest Γ also stand for the longer waves that the mesh misses, so their shares, and those of the lowest frequencies, depend on the mesh. The four-phonon rates are sampled at random, so the lifetime and share of a mode that is scattered mostly that way can be far off.", "It would be 16% higher without four-phonon scattering, the same with one isotope of each element, and the same by relaxation times. Tunnelling between modes gives 100% of it, or 3.9 W/(m K), which is left out of the shares of the heat above. In grains of 100 nm, whose walls scatter every phonon, it is 3.90 W/(m K), or 100% as much. That includes 3.9 W/(m K) of tunnelling, which was calculated again with the walls' scattering added to the modes' widths. Of the heat in those grains, tunnelling aside, half is carried below 35 cm⁻¹ and nine tenths below 128, and the lowest three branches carry 79%. With tunnelling, the conductivity within such a grain is 1.61 W/(m K) along a, 5.68 along b and 4.42 along c. Tunnelling isn't calculated again for the mean values without four-phonon scattering and with one isotope of each element, but is held at 3.9 W/(m K).", "By the fitted force constants, the lowest optical mode at Γ is 54 cm⁻¹, with 61% of its kinetic energy on N (39% on N2 and 17% on N3) and 39% on K; and the lowest mode of the waves that double the cell, at q = (0, 0, 1/2), is 38 cm⁻¹, moving the atoms mostly along b, with 66% of its kinetic energy on N (29% on N2 and 26% on N3) and 34% on K. Under 40 cm⁻¹ the fit can be off by tens of cm⁻¹, and can hide a weak instability. A mode can be low because its atoms are heavy, so these shares needn't show which atom is held most loosely.", "At 600 K its phonons are strongly damped. Heat then also shifts their frequencies, which is left out, and can change the value by a third or more. The widths and the four-phonon share may be too high, and the conductivity too low, since the crystal has stiff bonds, with phonons up to 1256 cm⁻¹, and where such bonds swing, as in a molecular ion, this method can overstate four-phonon scattering.", "A separate calculation of its harmonic spectrum, by frozen waves, found no imaginary mode at its own wavevectors."]}, "run_times": {"this_property": ["Drawing of randomly displaced supercells: 2 s on 4 vCPUs (AMD EPYC).", "r²SCAN single point, 60 runs: from 9 s (72 atoms, 4 k-points) to 64 s (120 atoms, 2×2×2 k-mesh) on 4 vCPUs, summing to 25 min.", "r²SCAN single point, 2 runs (72 atoms, 4 k-points): 6 to 9 s each on 16 vCPUs.", "r²SCAN DFPT permittivity and Born charges with their ground state (24 atoms, 36 k-points, further k-points of its own for the field's response): 11 s on 16 vCPUs (AMD EPYC).", "phono3py and FourPhonon, phonon Boltzmann transport with three-phonon scattering and randomly sampled four-phonon processes, after a fit of force constants to given forces (24 atoms, 245 three-phonon q-points): 4.7 min on 16 vCPUs (AMD EPYC).", "Together these used 3.1 vCPU-hours."]}}